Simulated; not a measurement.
{"formula": "YCo12B6", "space_group": "R-3m", "property": "thermal expansion", "method": {"name": "the quasi-harmonic approximation to first order (Grüneisen's relation), by finite displacements in r²SCAN", "program": "The DFT code for the forces and stresses, with our own scripts for the phonons and their sums", "known_error": "In our test of r²SCAN on 24 metals, mostly elements, the mean coefficient near 300 K was typically 10% from the measured one, and nine in ten were within 27%, while along an axis r²SCAN and PBEsol differed by up to 7 × 10⁻⁶/K in seven metals, and by 17 in a layered one."}, "notes": ["The phonons are frozen waves at one special wavevector, in a supercell of 38 atoms, with the crystal pulled and pushed by up to 0.8%.", "The modes and the stiffness are kept as at 0 K, so above 300 K a real crystal's coefficient usually rises further than these do.", "The full quasi-harmonic approximation, which lets the crystal soften as it swells and here, as a simplification, takes each frequency as a straight line in the strain, is no surer than the first order.", "In our test, a finer set of wavevectors typically moved the Grüneisen parameter of a group of modes by under 0.1, but by up to 0.4, and its mean frequency by up to 6%.", "The listed modes are at the volume of 0 K, and their Grüneisen parameters are for pressure from all sides. A single mode's is less sure than a group's, above all at a low frequency.", "In a metal the axes are much less sure than their mean.", "Left out are defects, melting and other changes of phase, and any anharmonicity beyond the modes' shift with strain.", "The spins are held in their order of 0 K at every temperature, so the change of volume as that order is lost, as in Invar, is left out too, as is their heat capacity.", "Heat's excitation of an ion's low-lying d or f levels isn't calculated, so where such levels are unequally filled the axes can be far off.", "In our test of r²SCAN on magnetic metals, the mean coefficient was 1% too high for Fe, 18% too high for Co, 19% too low for Ni (against values from memory), and 2.4 times the measured one for Cr, which is near its Néel point.", "A mean coefficient is over the directions, and at one temperature unless a range is named. The bulk moduli are Reuss's bound. Those at 0 and 300 K are the static lattice's at those temperatures' volumes, so they have only the softening that comes from swelling. The modes are grouped by frequency, and their Grüneisen parameters are weighted by heat capacity. Those, the thermal pressures and any compliances are at the volume of 0 K with zero-point motion, and the mean coefficient is the thermal pressure over three times the modulus there.", "Wavevectors q are in the reciprocal axes of the conventional cell. After ≡ comes the shortest equivalent one.", "The remaining notes are on the crystal's structure and ground state.", "r²SCAN puts the magnetic metals Cr, Fe and Co too low in energy beside many of their compounds, so one that has been made can seem unstable, most of all where that element is among its competing phases.", "r²SCAN can give a metal moments that are too large, or that the real one lacks, and can choose the wrong order."], "structure": {"cell": {"a": 9.342, "c": 7.358}, "sites": [["Y", "3a", 0, 0, 0], ["Co", "18g", 0.3674, 0, 0.5], ["Co", "18h", 0.0907, 0.9093, 0.3671], ["B", "18h", 0.1493, 0.8507, 0.6199]], "relaxed_in": "r²SCAN", "starting_structure": "a calculated one from the Materials Project"}, "values": {"mean_linear_expansion_at_300_K_1e-6_per_K": 9.2, "expansion_by_axis_at_300_K_1e-6_per_K": {"a": 11.2, "b": 11.2, "c": 5.3}, "thermal_pressure_by_axis_at_300_K_MPa_per_K": {"a": 6.4, "b": 6.4, "c": 4.9}, "compliances_at_0_K_per_TPa": {"S11 + S12": 2.35, "S13": -0.8, "S33": 3.16}, "mean_linear_expansion_by_temperature_1e-6_per_K": {"100 K": 4.2, "200 K": 7.6, "300 K": 9.2, "400 K": 10.0, "500 K": 10.5, "700 K": 11.0, "1000 K": 11.4, "1300 K": 11.6}, "mean_linear_expansion_from_300_to_1000_K_1e-6_per_K": 10.7, "fully_quasi_harmonic_expansion_at_300_K_1e-6_per_K": 9.7, "electrons_part_of_expansion_1e-6_per_K": 0.2, "mean_gruneisen_parameter_at_300_K": 1.69, "mean_frequency_by_third_of_the_modes_cm-1": {"lowest": 148, "middle": 268, "highest": 523}, "gruneisen_parameter_by_third_of_the_modes": {"lowest": 1.8, "middle": 1.6, "highest": 1.7}, "part_of_mean_expansion_by_third_of_the_modes_1e-6_per_K": {"lowest": 3.8, "middle": 3.0, "highest": 2.3}, "thermal_pressure_at_300_K_MPa_per_K": 5.9, "zero_point_swelling_percent_of_volume": 0.73, "volume_at_300_K_Å3_per_atom": 9.88, "density_at_300_K_g_per_cm3": 7.62, "static_bulk_modulus_GPa": 220, "bulk_modulus_at_0_K_GPa": 214, "bulk_modulus_at_300_K_GPa": 210, "heat_capacity_at_constant_pressure_at_300_K_J_per_K_mol_atoms": 21.0, "specific_heat_at_300_K_J_per_g_K": 0.464, "electrons_part_of_heat_capacity_J_per_K_mol_atoms": 0.5, "calculated_wavevectors": [{"at": "q = (0, 0, 3/2) ≡ (0, 1, 1/2)", "modes_as_cm-1_and_gruneisen_parameter": [[85, 0.2], [98, 3.6], [103, 3.1], [103, 3.1], [107, 1.3], [107, 1.3], [122, 1.8], [122, 1.8], [134, 1.1], [163, 1.1], [168, 1.6], [168, 1.6], [174, 1.73], [174, 1.73], [188, 1.45], [188, 1.45], [193, 2.96], [209, 1.83], [209, 1.76], [209, 1.76], [229, 1.11], [229, 1.11], [236, 1.9], [236, 1.9], [249, 1.97], [257, 1.5], [263, 1.69], [272, 1.51], [272, 1.51], [275, 1.64], [275, 1.64], [285, 1.09], [292, 1.59], [292, 1.59], [299, 1.31], [299, 1.31], [301, 2.15], [323, 1.55], [333, 2.02], [334, 1.7], [402, 2.01], [402, 2.01], [406, 1.66], [409, 1.69], [409, 1.69], [549, 1.38], [549, 1.38], [552, 1.35], [552, 1.35], [559, 1.29], [567, 1.46], [638, 1.8], [639, 1.85], [654, 1.79], [654, 1.79], [660, 1.87], [660, 1.87]]}]}, "ground_state": {"method": "r²SCAN", "program": "dft", "energy_above_hull_meV_per_atom": 22, "magnetic_order": "ferromagnetic"}, "notes_on_the_results": {"notes": ["The wavevectors were chosen by the learned potential PET-OMat, which gives 8.7 × 10⁻⁶/K for the mean coefficient at 300 K, on a structure that the potential relaxed and DFT didn't. In our tests such a set typically missed a denser one's mean coefficient by 1%, and one time in ten by 4%, and an axis by three times as much.", "No mode at these wavevectors has a negative Grüneisen parameter.", "In DFT the crystal has no imaginary mode at the wavevectors that were calculated for these numbers, near the volume that zero-point motion gives it. The electrons are smeared by 0.25 eV, which can hide an instability that comes from states near the Fermi level. The crystal is stable throughout the zone in the learned potential PET-OMat, on a structure that the potential relaxed and DFT didn't.", "A separate calculation of its harmonic spectrum, by frozen waves, found no imaginary mode at its own wavevectors."]}, "run_times": {"this_property": ["The learned potential PET-OMat, relaxation, and quasi-harmonic phonons in supercells (19-atom unit cell): 3.3 min on 4 vCPUs (AMD EPYC).", "r²SCAN single point, 44 runs (spin-polarised): from 15 s (19 atoms, 208 k-points) to 7.7 min (38 atoms, 96 k-points) on 16 vCPUs, summing to 2.2 h.", "Together these used 35 vCPU-hours."]}}